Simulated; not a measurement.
{"material": "amorphous Hf₀.₉B₀.₁O₁.₄₂N₀.₃₅ on Si", "family": "amorphous insulators on silicon, germanium and other cubic channels", "design": {"channel": "Si", "host": "Hf", "guest": "B", "share": 0.1, "nitrogen": 0.2}, "what": "one periodic stack of amorphous Hf₀.₉B₀.₁O₁.₄₂N₀.₃₅ and Si(001), with two interfaces", "formula": "Hf38B4N18O71Si88", "method": "A stack is periodic, with two abrupt interfaces on Si(001), and has no native oxide, interlayer, hydrogen or fixed charge. The insulator has just enough extra anions to take the electrons of the faces' cut bonds. The insulator was melted and quenched between the faces by the learned potential PET-MAD, with every mass set to 25 u, under restraints that keep the channel whole, its back bonds free of anions, the anions apart and the film unpolarised. Then r²SCAN relaxed it for up to about eight steps at one k-point, with the channel's inner planes held, and lined up the two sides by the potentials at their atoms. The insulator's edges are medians over 6 cells of the glass alone, which PET-MAD quenched and r²SCAN relaxed. They are from PBE0 with 1/ε∞ of exact exchange, in one snapshot of PET-MAD's zero-point and 300 K vibrations. The channel's edges are HSE06's at r²SCAN's lattice, with the valence edge raised as spin–orbit coupling raises r²SCAN's. The code is our DFT code, but for the channel's lattice and spin–orbit shift and the glass's ε∞, which are VASP's.", "check_against_measurements": {"summary": "This method failed its check, against internal photoemission from one group on 12 channels and photoemission from seven groups on silicon. Between channels, a change in the insulator's conduction edge over the channel's valence edge was 0.68 eV off (root mean square), where 0.5 was allowed and predicting no change gives 0.70. A change of insulator was 0.69 eV off for electrons, against 0.64, and 0.87 for holes, against 0.92. Without silica, both were about twice as far off as predicting no change. Against internal photoemission, the conduction edges of insulators other than silica lay 0.5 eV too low on silicon, on average, and 0.5 eV too high on germanium. Barriers for holes were 0.7 eV too high on average, and Al₂O₃'s and HfO₂'s on silicon 0.9 to 2.3 eV too high. Nine of the alloy channels weren't compared, SiGe among them. The channel's gap, which the barrier for electrons subtracts, is unchecked, as are the density, the permittivity and the bonds.", "properties": {}}, "caveats": ["The potential feels no long-range field, and it sets where the ions near the interface end up, and so the interface's dipole. Melting eight pairs again in r²SCAN moved their mean barriers by up to 0.7 eV, and the standard errors leave that out.", "A stack has a gap if r²SCAN gives it over 0.3 eV at its one k-point. The others are averaged in, and the mean is unsound if they are the majority.", "By our own rule, a cell is partly crystallised if its cations' strongest Bragg peak is over half a perfect crystal's. Glassy ones have 0.15 to 0.4 of it, and some lie between.", "The hybrid's gaps of these glasses can miss those of real films by about 2 eV either way. Silica's is 9.9 eV against a measured 8.9 (Afanas'ev and Stesmans, 2000)."], "against_photoemission": "This very pair wasn't compared. In the check's HfO₂ on Si, the insulator's conduction edge over the channel's valence edge is 0.65 eV below the median of 3 series of measurements (whose values span 0.1 eV), and the barrier for holes is 1.12 eV above the median of 6 series of measurements (whose values span 0.6 eV). In the check's Hf₀.₉Si₀.₁O₂ on Si, the insulator's conduction edge over the channel's valence edge is 0.25 eV below one group's measured value, and the barrier for holes is 0.63 eV above one group's measured value. Nitrogen moves the valence edge, and this design may miss by another amount.", "this_stack": {"electron_barrier_ev": 1.617, "hole_barrier_ev": 2.061, "r2scan_gap_at_one_k_point_ev": 1.244}, "mean_of_all_stacks": {"electron_barrier_ev": 1.328, "hole_barrier_ev": 2.351, "percent_with_a_gap": 90.0}, "partly_crystallised": false, "strongest_bragg_peak_of_the_cations": 0.233, "mean_atom_of_the_channel_faces": {"bonds_to_insulator_anions": 2.0, "bonds_to_insulator_cations": 0.0, "bonds_along_the_face": 0.0, "share_with_under_four_bonds": 0.0}, "largest_force_left_ev_angstrom": 0.618, "quench_ps": 14.4, "structure_from_learned_potential": {"lattice_angstrom": [[10.88, 0.0, 0.0], [0.0, 10.88, 0.0], [0.0, 0.0, 30.597]], "sites_fractional": [["Si", 0.0068, 0.0313, 0.4431], ["Si", 0.2243, 0.2395, 0.4402], ["Si", 0.0325, 0.5094, 0.4441], ["Si", 0.2324, 0.725, 0.4492], ["Si", 0.522, 0.0159, 0.445], ["Si", 0.7254, 0.2297, 0.4435], ["Si", 0.5312, 0.5238, 0.4495], ["Si", 0.7313, 0.743, 0.4472], ["Si", 0.1292, 0.38, 0.3938], ["Si", 0.3733, 0.1223, 0.4026], ["Si", 0.1234, 0.8742, 0.406], ["Si", 0.3789, 0.6244, 0.4041], ["Si", 0.6241, 0.3791, 0.4013], ["Si", 0.8694, 0.13, 0.3968], ["Si", 0.6244, 0.8746, 0.3993], ["Si", 0.877, 0.6248, 0.4058], ["Si", 0.9989, 0.2524, 0.3537], ["Si", 0.2481, 0.9972, 0.3579], ["Si", 0.998, 0.7512, 0.3587], ["Si", 0.2593, 0.5054, 0.3547], ["Si", 0.4967, 0.2517, 0.3572], ["Si", 0.7486, 0.9978, 0.3546], ["Si", 0.4979, 0.7493, 0.3565], ["Si", 0.7543, 0.5016, 0.3575], ["Si", 0.125, 0.125, 0.3111], ["Si", 0.375, 0.375, 0.3111], ["Si", 0.125, 0.625, 0.3111], ["Si", 0.375, 0.875, 0.3111], ["Si", 0.625, 0.125, 0.3111], ["Si", 0.875, 0.375, 0.3111], ["Si", 0.625, 0.625, 0.3111], ["Si", 0.875, 0.875, 0.3111], ["Si", 0.0, 0.0, 0.2667], ["Si", 0.25, 0.25, 0.2667], ["Si", 0.0, 0.5, 0.2667], ["Si", 0.25, 0.75, 0.2667], ["Si", 0.5, 0.0, 0.2667], ["Si", 0.75, 0.25, 0.2667], ["Si", 0.5, 0.5, 0.2667], ["Si", 0.75, 0.75, 0.2667], ["Si", 0.125, 0.375, 0.2222], ["Si", 0.375, 0.125, 0.2222], ["Si", 0.125, 0.875, 0.2222], ["Si", 0.375, 0.625, 0.2222], ["Si", 0.625, 0.375, 0.2222], ["Si", 0.875, 0.125, 0.2222], ["Si", 0.625, 0.875, 0.2222], ["Si", 0.875, 0.625, 0.2222], ["Si", 0.0, 0.25, 0.1778], ["Si", 0.25, 0.0, 0.1778], ["Si", 0.0, 0.75, 0.1778], ["Si", 0.25, 0.5, 0.1778], ["Si", 0.5, 0.25, 0.1778], ["Si", 0.75, 0.0, 0.1778], ["Si", 0.5, 0.75, 0.1778], ["Si", 0.75, 0.5, 0.1778], ["Si", 0.125, 0.125, 0.1333], ["Si", 0.375, 0.375, 0.1333], ["Si", 0.125, 0.625, 0.1333], ["Si", 0.375, 0.875, 0.1333], ["Si", 0.625, 0.125, 0.1333], ["Si", 0.875, 0.375, 0.1333], ["Si", 0.625, 0.625, 0.1333], ["Si", 0.875, 0.875, 0.1333], ["Si", 0.0088, 0.9906, 0.0892], ["Si", 0.2551, 0.2452, 0.0885], ["Si", 0.0036, 0.4974, 0.0857], ["Si", 0.2483, 0.7489, 0.0862], ["Si", 0.4986, 0.9978, 0.0865], ["Si", 0.7555, 0.2452, 0.0895], ["Si", 0.505, 0.4942, 0.0904], ["Si", 0.7511, 0.7497, 0.0871], ["Si", 0.1317, 0.3634, 0.0426], ["Si", 0.372, 0.1191, 0.04], ["Si", 0.1278, 0.8751, 0.038], ["Si", 0.3726, 0.6085, 0.0466], ["Si", 0.6365, 0.3743, 0.0455], ["Si", 0.8765, 0.1103, 0.0484], ["Si", 0.624, 0.8739, 0.0414], ["Si", 0.8821, 0.6304, 0.0406], ["Si", 0.0111, 0.2173, 0.0042], ["Si", 0.2215, 0.0268, 0.9894], ["Si", 0.9769, 0.7779, 0.9915], ["Si", 0.2844, 0.4598, 0.998], ["Si", 0.4993, 0.262, 0.0031], ["Si", 0.7733, 0.9819, 0.9979], ["Si", 0.5052, 0.7218, 0.0043], ["Si", 0.7359, 0.5206, 0.9994], ["N", 0.3818, 0.0706, 0.6809], ["O", 0.8311, 0.7914, 0.7982], ["O", 0.4954, 0.0338, 0.8917], ["Hf", 0.437, 0.6345, 0.6748], ["Hf", 0.3354, 0.2618, 0.7827], ["Hf", 0.0628, 0.2369, 0.8235], ["Hf", 0.7639, 0.1932, 0.8373], ["O", 0.0083, 0.4142, 0.4844], ["O", 0.4675, 0.4031, 0.7761], ["O", 0.7852, 0.6844, 0.651], ["Hf", 0.8718, 0.4412, 0.7877], ["Hf", 0.4133, 0.8745, 0.9137], ["O", 0.3404, 0.5556, 0.7377], ["B", 0.8505, 0.666, 0.8014], ["N", 0.5023, 0.4531, 0.4993], ["O", 0.001, 0.3347, 0.7577], ["O", 0.2643, 0.7963, 0.5853], ["Hf", 0.4079, 0.8531, 0.5384], ["Hf", 0.9162, 0.9536, 0.8186], ["N", 0.539, 0.5618, 0.6258], ["N", 0.1847, 0.142, 0.7728], ["O", 0.8486, 0.0051, 0.6466], ["N", 0.5455, 0.2436, 0.6642], ["N", 0.7318, 0.0556, 0.9498], ["N", 0.7252, 0.9955, 0.8464], ["Hf", 0.9142, 0.5656, 0.6758], ["O", 0.7984, 0.433, 0.7044], ["O", 0.0102, 0.5025, 0.9064], ["O", 0.8726, 0.0649, 0.7686], ["N", 0.9003, 0.3452, 0.8412], ["O", 0.3958, 0.9906, 0.5813], ["O", 0.5629, 0.7872, 0.8254], ["Hf", 0.0722, 0.8113, 0.7219], ["N", 0.7817, 0.2839, 0.4925], ["B", 0.4669, 0.1667, 0.6914], ["Hf", 0.6656, 0.3914, 0.5294], ["N", 0.092, 0.1097, 0.9747], ["O", 0.1003, 0.8393, 0.6548], ["O", 0.5464, 0.7564, 0.5588], ["O", 0.2613, 0.3093, 0.7173], ["N", 0.7347, 0.251, 0.9037], ["O", 0.7385, 0.3078, 0.7791], ["Hf", 0.1823, 0.4837, 0.704], ["Hf", 0.6272, 0.324, 0.7276], ["O", 0.0471, 0.7233, 0.9488], ["Hf", 0.4993, 0.3782, 0.6209], ["N", 0.092, 0.2668, 0.8953], ["O", 0.7389, 0.5358, 0.5541], ["O", 0.5383, 0.7338, 0.7216], ["Hf", 0.6669, 0.6339, 0.9153], ["Hf", 0.6712, 0.6637, 0.5922], ["B", 0.4409, 0.483, 0.744], ["O", 0.7684, 0.4929, 0.9472], ["O", 0.6328, 0.3019, 0.585], ["O", 0.0116, 0.2141, 0.5615], ["O", 0.6184, 0.6252, 0.9832], ["O", 0.4772, 0.9552, 0.4899], ["N", 0.2699, 0.5593, 0.6528], ["O", 0.3511, 0.888, 0.8523], ["O", 0.1775, 0.0648, 0.8549], ["Hf", 0.9974, 0.1101, 0.6154], ["Hf", 0.3337, 0.1281, 0.8862], ["O", 0.6304, 0.9965, 0.6724], ["O", 0.9699, 0.8874, 0.8823], ["Hf", 0.6503, 0.7443, 0.7734], ["O", 0.5741, 0.2281, 0.9553], ["O", 0.0195, 0.1327, 0.6889], ["O", 0.5775, 0.5113, 0.8815], ["Hf", 0.0589, 0.0714, 0.9062], ["O", 0.9982, 0.642, 0.62], ["Hf", 0.7006, 0.1397, 0.629], ["O", 0.4165, 0.7563, 0.9633], ["Hf", 0.7885, 0.0006, 0.7149], ["Hf", 0.5344, 0.9686, 0.8266], ["Hf", 0.1939, 0.4404, 0.8906], ["O", 0.3695, 0.3379, 0.5802], ["O", 0.3982, 0.8182, 0.6636], ["O", 0.6077, 0.8146, 0.9148], ["O", 0.4898, 0.191, 0.737], ["O", 0.7789, 0.8263, 0.4877], ["O", 0.9362, 0.0389, 0.4916], ["Hf", 0.4915, 0.9233, 0.7092], ["Hf", 0.9162, 0.826, 0.6319], ["O", 0.5251, 0.4813, 0.7095], ["Hf", 0.329, 0.4225, 0.5272], ["O", 0.9486, 0.6113, 0.8212], ["O", 0.7523, 0.1864, 0.7038], ["O", 0.3864, 0.1168, 0.8212], ["O", 0.9777, 0.9496, 0.5802], ["Hf", 0.9177, 0.2822, 0.6988], ["O", 0.1007, 0.1533, 0.4569], ["N", 0.8604, 0.8703, 0.9723], ["O", 0.6326, 0.6335, 0.4607], ["O", 0.243, 0.4942, 0.9492], ["O", 0.7281, 0.0609, 0.5701], ["O", 0.2186, 0.5455, 0.5521], ["O", 0.4199, 0.9386, 0.7703], ["O", 0.3706, 0.3063, 0.8958], ["O", 0.9216, 0.2946, 0.9721], ["Hf", 0.8269, 0.9407, 0.5379], ["O", 0.0292, 0.4123, 0.6698], ["O", 0.0776, 0.8757, 0.7897], ["O", 0.1746, 0.0883, 0.6325], ["N", 0.2803, 0.9996, 0.9369], ["O", 0.2109, 0.9388, 0.725], ["O", 0.1322, 0.6147, 0.4598], ["O", 0.6259, 0.1214, 0.456], ["Hf", 0.7755, 0.9036, 0.9068], ["O", 0.8169, 0.7078, 0.8926], ["Hf", 0.5575, 0.3342, 0.8916], ["Hf", 0.2458, 0.9714, 0.7958], ["Hf", 0.2009, 0.1243, 0.7052], ["O", 0.5795, 0.2433, 0.8385], ["O", 0.9002, 0.8492, 0.7056], ["Hf", 0.9126, 0.3498, 0.9106], ["Hf", 0.1782, 0.6437, 0.6033], ["O", 0.6527, 0.9292, 0.7536], ["O", 0.8606, 0.238, 0.6325], ["O", 0.1812, 0.613, 0.8678], ["O", 0.4013, 0.3664, 0.9873], ["O", 0.2941, 0.7739, 0.4933], ["N", 0.0502, 0.622, 0.7181], ["O", 0.2596, 0.3026, 0.4864], ["B", 0.6877, 0.1725, 0.9379], ["Hf", 0.02, 0.6794, 0.8864], ["N", 0.9417, 0.1128, 0.8546], ["Hf", 0.2907, 0.9435, 0.629], ["Hf", 0.9652, 0.2449, 0.5026], ["O", 0.2227, 0.3513, 0.8246], ["N", 0.7571, 0.592, 0.7799], ["O", 0.8, 0.8008, 0.5793]]}, "structure_after_r2scan": {"lattice_angstrom": [[10.88, 0.0, 0.0], [0.0, 10.88, 0.0], [0.0, 0.0, 30.597]], "sites_fractional": [["Si", 0.0041, 0.0377, 0.4437], ["Si", 0.2223, 0.2433, 0.4408], ["Si", 0.03, 0.5142, 0.4439], ["Si", 0.2273, 0.7308, 0.4491], ["Si", 0.5184, 0.0212, 0.4451], ["Si", 0.7218, 0.2341, 0.4449], ["Si", 0.5282, 0.53, 0.4504], ["Si", 0.728, 0.7491, 0.4472], ["Si", 0.1275, 0.3834, 0.3944], ["Si", 0.3708, 0.1266, 0.4028], ["Si", 0.1198, 0.8785, 0.4062], ["Si", 0.3757, 0.629, 0.4048], ["Si", 0.621, 0.3828, 0.4021], ["Si", 0.8672, 0.1346, 0.3974], ["Si", 0.6208, 0.8787, 0.3995], ["Si", 0.874, 0.6285, 0.4064], ["Si", 0.9995, 0.2533, 0.3538], ["Si", 0.2479, 0.9986, 0.3578], ["Si", 0.9974, 0.7516, 0.3586], ["Si", 0.2594, 0.5065, 0.3548], ["Si", 0.4969, 0.2532, 0.3572], ["Si", 0.7484, 0.9991, 0.3548], ["Si", 0.4976, 0.7502, 0.3564], ["Si", 0.7538, 0.5022, 0.3577], ["Si", 0.125, 0.125, 0.3111], ["Si", 0.375, 0.375, 0.3111], ["Si", 0.125, 0.625, 0.3111], ["Si", 0.375, 0.875, 0.3111], ["Si", 0.625, 0.125, 0.3111], ["Si", 0.875, 0.375, 0.3111], ["Si", 0.625, 0.625, 0.3111], ["Si", 0.875, 0.875, 0.3111], ["Si", 0.0, 0.0, 0.2667], ["Si", 0.25, 0.25, 0.2667], ["Si", 0.0, 0.5, 0.2667], ["Si", 0.25, 0.75, 0.2667], ["Si", 0.5, 0.0, 0.2667], ["Si", 0.75, 0.25, 0.2667], ["Si", 0.5, 0.5, 0.2667], ["Si", 0.75, 0.75, 0.2667], ["Si", 0.125, 0.375, 0.2222], ["Si", 0.375, 0.125, 0.2222], ["Si", 0.125, 0.875, 0.2222], ["Si", 0.375, 0.625, 0.2222], ["Si", 0.625, 0.375, 0.2222], ["Si", 0.875, 0.125, 0.2222], ["Si", 0.625, 0.875, 0.2222], ["Si", 0.875, 0.625, 0.2222], ["Si", 0.0, 0.25, 0.1778], ["Si", 0.25, 0.0, 0.1778], ["Si", 0.0, 0.75, 0.1778], ["Si", 0.25, 0.5, 0.1778], ["Si", 0.5, 0.25, 0.1778], ["Si", 0.75, 0.0, 0.1778], ["Si", 0.5, 0.75, 0.1778], ["Si", 0.75, 0.5, 0.1778], ["Si", 0.125, 0.125, 0.1333], ["Si", 0.375, 0.375, 0.1333], ["Si", 0.125, 0.625, 0.1333], ["Si", 0.375, 0.875, 0.1333], ["Si", 0.625, 0.125, 0.1333], ["Si", 0.875, 0.375, 0.1333], ["Si", 0.625, 0.625, 0.1333], ["Si", 0.875, 0.875, 0.1333], ["Si", 0.0069, 0.9936, 0.0893], ["Si", 0.2505, 0.2495, 0.0886], ["Si", 0.0032, 0.4989, 0.086], ["Si", 0.2454, 0.7519, 0.0868], ["Si", 0.4971, 0.9998, 0.0876], ["Si", 0.7577, 0.2447, 0.0896], ["Si", 0.5019, 0.4972, 0.0907], ["Si", 0.7486, 0.7531, 0.087], ["Si", 0.127, 0.3662, 0.0406], ["Si", 0.3691, 0.122, 0.0423], ["Si", 0.1255, 0.879, 0.0381], ["Si", 0.367, 0.6122, 0.0469], ["Si", 0.6346, 0.3739, 0.0475], ["Si", 0.8815, 0.1157, 0.0462], ["Si", 0.6176, 0.8779, 0.0407], ["Si", 0.8866, 0.6371, 0.0417], ["Si", 0.0208, 0.2126, 0.9991], ["Si", 0.2331, 0.0214, 0.9911], ["Si", 0.9738, 0.7885, 0.9908], ["Si", 0.2811, 0.4649, 0.9985], ["Si", 0.4923, 0.2666, 0.0062], ["Si", 0.768, 0.9876, 0.999], ["Si", 0.5017, 0.7194, 0.0039], ["Si", 0.7382, 0.5232, 0.0055], ["N", 0.3643, 0.0884, 0.683], ["O", 0.8052, 0.8086, 0.8004], ["O", 0.4965, 0.029, 0.8915], ["Hf", 0.4215, 0.6554, 0.6738], ["Hf", 0.3326, 0.278, 0.7902], ["Hf", 0.0499, 0.2754, 0.8191], ["Hf", 0.7458, 0.2175, 0.8413], ["O", 0.0051, 0.4209, 0.4848], ["O", 0.4614, 0.4203, 0.7736], ["O", 0.7663, 0.6869, 0.6447], ["Hf", 0.8401, 0.461, 0.7893], ["Hf", 0.4186, 0.8597, 0.9111], ["O", 0.3309, 0.575, 0.7379], ["B", 0.8243, 0.6833, 0.8041], ["N", 0.4972, 0.4596, 0.5003], ["O", 0.9774, 0.3557, 0.7608], ["O", 0.2466, 0.8074, 0.5884], ["Hf", 0.3917, 0.8685, 0.5384], ["Hf", 0.9045, 0.9693, 0.8181], ["N", 0.5213, 0.5831, 0.6242], ["N", 0.1767, 0.1669, 0.7794], ["O", 0.8353, 0.0242, 0.6485], ["N", 0.5356, 0.2537, 0.6668], ["N", 0.7294, 0.0633, 0.9508], ["N", 0.7189, 0.0209, 0.8451], ["Hf", 0.8969, 0.6015, 0.6813], ["O", 0.7797, 0.4553, 0.7099], ["O", 0.0005, 0.5286, 0.9087], ["O", 0.9124, 0.0091, 0.7521], ["N", 0.8662, 0.3781, 0.8457], ["O", 0.3733, 0.0064, 0.5809], ["O", 0.5412, 0.8152, 0.8312], ["Hf", 0.0368, 0.8512, 0.7264], ["N", 0.7765, 0.2899, 0.4941], ["B", 0.4534, 0.1804, 0.6936], ["Hf", 0.6576, 0.3961, 0.5307], ["N", 0.12, 0.1174, 0.9691], ["O", 0.0703, 0.8853, 0.6601], ["O", 0.5303, 0.7748, 0.5583], ["O", 0.2436, 0.3333, 0.7221], ["N", 0.718, 0.2639, 0.9072], ["O", 0.716, 0.3189, 0.7821], ["Hf", 0.1671, 0.5117, 0.7068], ["Hf", 0.6114, 0.3357, 0.7284], ["O", 0.0462, 0.745, 0.9471], ["Hf", 0.4887, 0.3974, 0.6247], ["N", 0.0651, 0.3025, 0.8899], ["O", 0.7282, 0.545, 0.5522], ["O", 0.5218, 0.7487, 0.7232], ["Hf", 0.6555, 0.6409, 0.9223], ["Hf", 0.6574, 0.6748, 0.5888], ["B", 0.4254, 0.494, 0.7404], ["O", 0.7704, 0.4972, 0.953], ["O", 0.6229, 0.3195, 0.589], ["O", 0.9969, 0.2306, 0.563], ["O", 0.6262, 0.628, 0.9906], ["O", 0.4679, 0.9651, 0.4902], ["N", 0.2547, 0.5765, 0.6538], ["O", 0.3254, 0.9071, 0.8561], ["O", 0.1615, 0.0737, 0.8677], ["Hf", 0.9864, 0.1274, 0.6169], ["Hf", 0.3239, 0.1092, 0.8955], ["O", 0.6099, 0.0077, 0.672], ["O", 0.9461, 0.9054, 0.8806], ["Hf", 0.6217, 0.7631, 0.7779], ["O", 0.5614, 0.2248, 0.9583], ["O", 0.0166, 0.172, 0.6883], ["O", 0.5611, 0.5159, 0.8912], ["Hf", 0.0232, 0.1279, 0.9059], ["O", 0.9919, 0.6695, 0.6239], ["Hf", 0.6848, 0.1542, 0.629], ["O", 0.4386, 0.7191, 0.955], ["Hf", 0.7692, 0.0006, 0.7117], ["Hf", 0.5253, 0.9978, 0.8267], ["Hf", 0.1775, 0.4638, 0.8909], ["O", 0.3644, 0.3546, 0.5824], ["O", 0.3756, 0.838, 0.6665], ["O", 0.6096, 0.8213, 0.9175], ["O", 0.4752, 0.2016, 0.74], ["O", 0.7733, 0.8357, 0.4874], ["O", 0.9321, 0.0474, 0.4921], ["Hf", 0.4712, 0.9401, 0.7111], ["Hf", 0.9002, 0.841, 0.63], ["O", 0.5012, 0.4844, 0.7034], ["Hf", 0.3237, 0.4287, 0.5274], ["O", 0.9266, 0.6304, 0.8215], ["O", 0.7451, 0.1942, 0.7102], ["O", 0.3704, 0.1268, 0.8274], ["O", 0.9604, 0.9697, 0.5805], ["Hf", 0.8986, 0.3067, 0.6974], ["O", 0.0987, 0.1582, 0.4577], ["N", 0.8532, 0.8771, 0.9731], ["O", 0.629, 0.6401, 0.4617], ["O", 0.2364, 0.5013, 0.9499], ["O", 0.7127, 0.0767, 0.571], ["O", 0.2102, 0.5512, 0.5515], ["O", 0.4003, 0.9533, 0.7728], ["O", 0.3536, 0.2902, 0.9015], ["O", 0.9304, 0.2515, 0.9575], ["Hf", 0.8119, 0.9573, 0.537], ["O", 0.0077, 0.4481, 0.6741], ["O", 0.0713, 0.8819, 0.7988], ["O", 0.1635, 0.1115, 0.6318], ["N", 0.3185, 0.9767, 0.9471], ["O", 0.1859, 0.9667, 0.7313], ["O", 0.1295, 0.6187, 0.4602], ["O", 0.6259, 0.1223, 0.4579], ["Hf", 0.768, 0.9127, 0.9079], ["O", 0.8067, 0.7101, 0.8975], ["Hf", 0.5329, 0.3384, 0.8974], ["Hf", 0.2297, 0.9864, 0.8016], ["Hf", 0.1885, 0.1487, 0.7096], ["O", 0.5557, 0.2587, 0.8414], ["O", 0.8601, 0.8295, 0.6992], ["Hf", 0.8894, 0.3841, 0.912], ["Hf", 0.1666, 0.6506, 0.6017], ["O", 0.6342, 0.9462, 0.7556], ["O", 0.8428, 0.2566, 0.6347], ["O", 0.1693, 0.6346, 0.8675], ["O", 0.4013, 0.3753, 0.988], ["O", 0.2817, 0.7824, 0.4943], ["N", 0.0419, 0.6569, 0.7212], ["O", 0.2603, 0.304, 0.4874], ["B", 0.6773, 0.1779, 0.9401], ["Hf", 0.008, 0.7029, 0.8853], ["N", 0.9332, 0.141, 0.8409], ["Hf", 0.2715, 0.9636, 0.6296], ["Hf", 0.9603, 0.2521, 0.5028], ["O", 0.2197, 0.3812, 0.8263], ["N", 0.7264, 0.6108, 0.7851], ["O", 0.7826, 0.8188, 0.5777]]}, "definitions": "The barrier for holes is the channel's valence edge less the insulator's, and that for electrons is the insulator's conduction edge less the channel's. By our own rule, the glass's valence edge passes over one filled level for every 20 anions, which in oxides usually puts it 0.2 to 0.7 eV under the highest, and with nitrogen can put it further. Its conduction edge passes over up to as many empty levels that are spread over fewer than ten atoms.", "run_times": ["r²SCAN and HSE06 on the channel's crystal in our DFT code (8 atoms): 26 s on 16 vCPUs (Intel Xeon).", "melt, quench and vibrations of the glass with PET-MAD, 6 runs (108 atoms): 950 to 2,471 s each on 4 vCPUs (AMD EPYC, Intel Xeon).", "r²SCAN relaxation of the glass in our DFT code, 6 runs (108 atoms): 266 to 826 s each on 16 vCPUs (AMD EPYC, Intel Xeon).", "levels of the glass in our DFT code, once with HSE06 and twice with dielectric-dependent PBE0, 6 runs (108 atoms): 494 to 884 s each on 16 vCPUs (AMD EPYC, Intel Xeon).", "melt and quench of the insulator on the channel with PET-MAD, 10 runs (219 atoms): 576 to 1,188 s each on 16 vCPUs (AMD EPYC, Intel Xeon).", "r²SCAN relaxation of the stack in our DFT code, 10 runs (219 atoms): 165 to 407 s each on 16 vCPUs (AMD EPYC, Intel Xeon)."]}